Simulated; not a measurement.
{"step": "cyclo[C(CH2CH3)(O)CHCHCHCH]* → (EtCp)* + O*", "abbreviations": {"EtCp": "ethylcyclopentadienyl, C7H9"}, "face": "Mo(110)", "about": "Part of a network of reactions for the thermal atomic layer deposition of Mo on itself. The slab was cut from the crystal at rev-vdW-DF2's lattice (a = 3.149 Å), and is 6.7 Å thick, with its lowest 50% of atoms held. In rev-vdW-DF2's tests of this slab with Cl, CO and an adatom, a finer k-mesh than the energies' moved an energy of adsorption by up to 0.03 eV (1.5%), a wider cell (where the site was the same) by 0.02 eV (0.8%), and more held layers by 0.02 eV (0.9%), where the percentages are of those energies' mean size. ", "method": "Plane-wave PAW DFT in our DFT code. rev-vdW-DF2 made the structures and vibrations, from starts that learned potentials proposed, and r²SCAN+rVV10, optB88-vdW and RPBE are single points on those structures. optB88-vdW is close kin to rev-vdW-DF2, so their agreement shows little, and RPBE has no dispersion, so it binds large fragments too weakly. A star marks what is adsorbed. Each fragment is alone in its cell on a clean face, where a film that grows is crowded and rough. Energies are electronic, with no zero-point energy unless they say so. The slab is Mo64, with its lowest 32 atoms held, in a cell of 1.12 nm² by 25 Å, with a dipole correction. Its k-mesh is 2×2 shifted for structures and 3×3 for energies, which are extrapolated from a Gaussian smearing of 0.2 eV. Each energy had a search for lower electronic states. rev-vdW-DF2's also tested for a magnet, and the other methods have spin only where it found one. Wavenumbers are with the slab held still, so by the reduced mass the stretch of a bond to one of its atoms is too low, by up to about half where that atom is much the lighter. Reactants and products are each at their lowest found, and apart, from runs that aren't among those timed here. Atoms count as bonded within 1.22 times the sum of their covalent radii plus 0.1 Å, and hollows of different stacking aren't told apart.", "search": "The learned potential PET-MAD began 18 scans and 40 guesses with the bonds half made, and refined the lowest, which it also tried at 24 other places. Another learned potential climbed from 32 copies of the lowest tops. DFT tried 4 of the lowest paths, and a lower one may exist. Moves between sites and conformers are taken to be faster than the step. One calculator jumped between all these structures, which is the likely cause of any warning on its trajectory's energy.", "known_errors": ["Against 15 barriers of small molecules on Ru, Rh, Ir and NiAl, derived from measurements (three are those of functionals that match molecular beams, one of them RPBE), the mean absolute error was 0.41 eV (46% of the mean size) in rev-vdW-DF2, 0.50 (55%) in r²SCAN+rVV10, 0.35 (39%) in optB88-vdW and 0.16 (18%) in RPBE. On average rev-vdW-DF2 put the 7 from the gas 0.56 eV (77%) too low, the 5 splittings on the surface 0.29 eV (31%) too low and the 3 recombinations 0.28 eV (22%) too high. In rev-vdW-DF2, 29 differences between them of over 0.2 eV (0.87 on average) were 58% off, and 86% had the right sign. So rev-vdW-DF2 missed our pass mark (0.2 eV and 25%, with differences under 50% off and 85% right in sign). RPBE met it. Trends between faces are barely tested. No measured case had a halogen, a precursor or a large ligand, or was on Mo or a silicide.", "A random 162 steps were searched again on PET-MAD alone, about three times as hard and from another seed. In rev-vdW-DF2 its top was over 0.1 eV lower (about 14% of a typical barrier) in 24, and that much higher in 11. Only 10 of the lower ones were converged saddles that lead to the products, and those were at most 0.5 eV lower.", "As a test of the program alone, VASP made r²SCAN+rVV10 single points on the same structures for 1099 steps of smaller fragments without spin. Its barriers differed from our DFT code's by a mean 0.004 eV (0.6% of their mean size), and by at most 0.03."], "outcome": "The top is a saddle that was converged on DFT's forces, with a negative curvature along its mode. DFT relaxations from its two sides gave the structures before and after it. Those could stop at 0.05 eV/Å, so either may be a shelf and no true minimum.", "top_above_the_reactants_eV": {"rev-vdW-DF2": 0.25, "r²SCAN+rVV10": 0.25, "optB88-vdW": 0.22, "RPBE": 0.28, "range": "0.06 eV, 24% of their mean size (0.03 eV without RPBE)"}, "reaction_energy_eV": {"rev-vdW-DF2": -1.56, "r²SCAN+rVV10": -1.63, "optB88-vdW": -1.56, "RPBE": -1.6, "range": "0.07 eV, 4% of their mean size (0.07 eV without RPBE)", "signs": "agree"}, "rates": {"about": "By transition-state theory, at kT/h over the highest in free energy of the top and the two sides, with no tunnelling, diffusion or count of equivalent paths. Where two fragments meet, a constant is per site, and is to be multiplied by both coverages. The adsorbate's atoms vibrate harmonically on a rigid slab, with imaginary modes and those under 50 cm⁻¹ raised to that, which understates the entropy of what is loosely bound.", "°C": [200, 300, 400], "forward": {"rev-vdW-DF2_zero_point_change_to_the_top_eV": -0.05, "rev-vdW-DF2_prefactor_over_the_top_at_300_°C_per_s": "9.1e+12", "log10_rate_constant_per_s": {"rev-vdW-DF2": [10.8, 11.2, 11.5], "r²SCAN+rVV10": [10.7, 11.2, 11.5], "optB88-vdW": [11.0, 11.4, 11.7], "RPBE": [10.4, 10.9, 11.3], "range": [0.6, 0.5, 0.4], "range_without_RPBE": [0.3, 0.2, 0.2]}}, "backward": {"rev-vdW-DF2_zero_point_change_to_the_top_eV": -0.01, "rev-vdW-DF2_prefactor_over_the_top_at_300_°C_per_s": "2.2e+12", "log10_rate_constant_per_s": {"rev-vdW-DF2": [-6.8, -3.5, -1.1], "r²SCAN+rVV10": [-7.6, -4.1, -1.7], "optB88-vdW": [-6.6, -3.3, -0.9], "RPBE": [-7.6, -4.1, -1.6], "range": [1.0, 0.8, 0.8], "range_without_RPBE": [1.0, 0.8, 0.8]}}}, "in_rev-vdW-DF2": {"apart": {"cyclo[C(CH2CH3)(O)CHCHCHCH]*": "O to 2 Mo; C to 1 Mo (×2); C to 3 Mo; C to 2 Mo", "(EtCp)*": "C to 1 Mo; C to 2 Mo (×4)", "O*": "O to 3 Mo"}, "along_the_path": {"before": {"eV_against_the_top_on_the_structures_mesh": -0.25, "parting_C8–O9_Å": 1.48, "bonded": "O to 2 Mo; C to 1 Mo (×2); C to 3 Mo; C to 2 Mo"}, "top": {"eV_against_the_top_on_the_structures_mesh": 0.0, "parting_C8–O9_Å": 1.8, "bonded": "O to 3 Mo; C to 1 Mo (×2); C to 2 Mo (×2)"}, "after": {"eV_against_the_top_on_the_structures_mesh": -1.62, "parting_C8–O9_Å": 3.48, "bonded": "O to 3 Mo; C to 1 Mo (×2); C to 2 Mo; C to 3 Mo"}}, "at_the_top": {"bonds_to_the_slab_Å": {"O9–Mo(s)": [2.08, 2.08, 2.35], "C10–Mo(s)": [2.23], "C12–Mo(s)": [2.37, 2.53], "C14–Mo(s)": [2.1], "C16–Mo(s)": [2.43, 2.44]}, "own_bonds_Å": {"C1–C5": 1.53, "C5–C8": 1.51, "C8–C10": 1.49, "C10–C12": 1.5, "C12–C14": 1.49, "C8–C16": 1.51, "C14–C16": 1.49}, "bader_charge_e": -1.66, "bader_charges_e": {"C1": 0.03, "C5": 0.07, "C8": 0.16, "O9": -1.03, "C10": -0.23, "C12": -0.29, "C14": -0.23, "C16": -0.28}, "work_function_eV": {"clean": 4.84, "with_it": 3.97}, "d_band_centre_of_the_bonded_atoms_when_clean_eV": -0.21, "largest_move_of_a_slab_atom_Å": 0.18, "wavenumbers_cm-1": "396i 66 93 110 141 170 221 251 266 309 390 415 444 481 564 588 639 671 707 763 773 803 873 899 916 929 948 1004 1031 1036 1077 1150 1179 1192 1219 1244 1293 1320 1362 1406 1445 1449 2899 2948 2951 2955 3008 3013 3019 3048 3066", "structure_Å": "C1 0.00 0.00 4.13; H2 -0.36 0.72 3.38; H3 -0.69 -0.85 4.14; H4 -0.05 0.48 5.11; C5 1.43 -0.43 3.82; H6 2.11 0.44 3.84; H7 1.80 -1.13 4.60; C8 1.63 -1.16 2.51; O9 1.14 0.19 1.40; C10 0.81 -2.36 2.19; H11 -0.09 -2.53 2.79; C12 1.77 -3.50 2.03; H13 1.52 -4.48 2.47; C14 3.16 -2.99 2.25; H15 3.82 -3.45 2.98; C16 3.04 -1.50 2.12; H17 3.83 -0.91 2.59; Mo(s) -0.33 -0.37 0.05; Mo(s) 2.54 -0.45 -0.01; Mo(s) 1.52 2.11 0.11; Mo(s) 0.59 -2.95 0.05; Mo(s) 3.38 -2.93 0.17"}}, "run_times": ["a search for a fragment's poses with the learned potential PET-MAD (81 atoms): 700 s on 16 vCPUs (Intel Xeon).", "a search for a step's saddles with the learned potential PET-MAD (81 atoms): 770 s on 16 vCPUs (AMD EPYC).", "rev-vdW-DF2 search for a saddle and its ends in our DFT code, with the learned potential PET-MAD choosing the steps (81 atoms): 1,097 s on 16 vCPUs (AMD EPYC).", "rev-vdW-DF2 relaxation of a slab in our DFT code (64 atoms): 29 s on 16 vCPUs (AMD EPYC).", "rev-vdW-DF2 single point on a slab in our DFT code, with a search for lower electronic states, 3 runs (64 to 81 atoms): 20 to 358 s each on 16 vCPUs (AMD EPYC, Intel Xeon).", "r²SCAN+rVV10 single point on a slab in our DFT code, with a search for lower electronic states, 2 runs (64 to 81 atoms): 164 to 166 s each on 16 vCPUs (AMD EPYC).", "optB88-vdW single point on a slab in our DFT code, with a search for lower electronic states, 2 runs (64 to 81 atoms): 41 to 68 s each on 16 vCPUs (AMD EPYC).", "RPBE single point on a slab in our DFT code, with a search for lower electronic states, 2 runs (64 to 81 atoms): 45 to 76 s each on 16 vCPUs (AMD EPYC, Intel Xeon).", "searches for saddles and their ends with a learned potential, and not DFT (81 atoms): 13 s on one shared H100.", "rev-vdW-DF2 force constants of an adsorbate by finite differences in our DFT code, 3 runs (81 atoms): 479 to 745 s each on 16 vCPUs (AMD EPYC, Intel Xeon)."]}